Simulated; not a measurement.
{"formula": "RbPtNp2S4", "space_group": "Cmcm", "property": "magnetic ground state among collinear orders", "method": {"name": "r²SCAN", "program": "dft", "known_error": "On compounds of Ce, Yb and the actinides in our tests, it told rightly whether a magnet has a net moment or is an antiferromagnet in 29 of 41, and gave moments to 30 of 43 that have no magnetic order."}, "notes": ["The moments are spins alone, and a site's is that within a sphere whose radius is about 0.4 of its atom's shortest bond.", "A label such as S1 counts that element's sites, in the structure's order.", "The values with spin–orbit coupling rest on a further run, with no atom moved and the spins started along c. All the others leave it out. A small change in an actinide's spin doesn't show that the coupling matters little.", "The polarisation is averaged over about 0.1 eV.", "A partly filled 5f shell has several states in r²SCAN, and a calculation can end in one that is up to 0.1 eV per atom above the lowest, with another gap and another ranking of the magnetic orders. In our tests, r²SCAN's volumes for metals with moments on uranium, plutonium or americium ran from 6% too small to 15% too large.", "The moments on neptunium are the spins alone, without the orbital moment, which opposes the spin and is usually as large or larger. The real moments on neptunium, and their order, may be quite different, and in many such metals they vanish.", "r²SCAN can give a metal moments that are too large, or that the real one lacks, and can choose the wrong order."], "caution": "Some of these results are doubtful; see the notes after them.", "values": {"magnetic_order": "ferromagnetic", "kind_of_order_is_decided_in_this_method": true, "net_moment_μB_per_formula_unit": 7.14, "magnetisation_T": 0.42, "site_moments_μB": {"Pt": -0.14, "Np": 3.43, "S1": -0.05, "S2": -0.09, "S3": -0.07}, "spin_polarisation_at_fermi_level_percent": 54, "with_spin_orbit": {"sizes_of_spin_moments_μB": {"Pt": 0.08, "Np": 3.28}, "net_spin_moment_μB_per_formula_unit": 7.01}, "without_it_on_the_same_k_points": {"sizes_of_spin_moments_μB": {"Pt": 0.16, "Np": 3.43}, "net_spin_moment_μB_per_formula_unit": 7.12}, "list_of_orders": [{"order": "parallel spins", "energy_meV_per_magnetic_atom": 0}, {"order": "spins opposed in all of the Np–Np pairs at 4.07 Å, none at 4.15 Å, half at 4.21 Å, none at 5.14 Å and all at 5.81 Å", "energy_meV_per_magnetic_atom": 12.6}, {"order": "spins opposed in all of the Np–Np pairs at 4.07 Å, all at 4.15 Å, half at 4.21 Å, none at 5.14 Å and none at 5.81 Å", "energy_meV_per_magnetic_atom": 14.5}, {"order": "spins opposed in none of the Np–Np pairs at 4.07 Å, none at 4.15 Å, none at 4.21 Å, all at 5.14 Å and none at 5.81 Å", "energy_meV_per_magnetic_atom": 30}, {"order": "spins opposed in all of the Np–Np pairs at 4.07 Å, none at 4.15 Å, half at 4.21 Å, all at 5.14 Å and all at 5.81 Å", "energy_meV_per_magnetic_atom": 40}]}, "structure": {"cell": {"a": 4.073, "b": 13.925, "c": 13.882}, "sites": [["Rb", "4c", 0, 0.1088, 0.25], ["Pt", "4c", 0, 0.8427, 0.25], ["Np", "8f", 0, 0.3657, 0.0647], ["S", "4a", 0, 0, 0], ["S", "4c", 0, 0.4293, 0.25], ["S", "8f", 0, 0.2629, 0.6059]], "relaxed_in": "r²SCAN", "starting_structure": "a calculated one from the Alexandria database"}, "ground_state": {"method": "r²SCAN", "program": "dft", "energy_above_hull_meV_per_atom": 67}, "notes_on_the_results": {"notes": ["By their coarse meshes of k-points, the list's energies can be several meV off.", "The pairs that S bridges at over 140° are Np–S–Np at 5.14 Å (142°) and 5.81 Å (180°).", "This is the lowest state found from 13 collinear starts. The list's distances and energies, per Np, are from rougher runs with fewer k-points, on the structure relaxed from parallel spins. With the two compared states relaxed and with the full k-points, the best other state lies 12.1 meV per Np higher. The list leaves out further states, from +34 up.", "It isn't a half-metal: the minority spin has a gap of 0.76 eV, but the Fermi level lies 0.18 eV below it. DFT can miss strong correlation in the 5f bands of neptunium, so the real states at the Fermi level may be quite different."]}}